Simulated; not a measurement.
{"formula": "Ag2CuPS4", "space_group": "I-4", "property": "pair of antisites", "of": {"defect": "Ag and Cu on each other's sites", "charge": 0}, "method": {"name": "r²SCAN supercell, relaxed in a fixed cell", "program": "dft", "known_error": "It wasn't checked against measurement; in our tests larger cells changed it by up to 0.52 eV, and may change it by more where the two atoms aren't neighbours or leave their sites."}, "notes": ["Two nearby atoms of unlike elements, from among Ag and Cu, were exchanged in a supercell of 64 atoms that repeats every 11.3 Å, and all atoms were relaxed in the fixed cell.", "Only the neutral defect was calculated, though in a crystal with a gap a charged one may cost less.", "An element's sites are numbered in the order in which the structure lists them.", "The remaining notes are on the crystal's structure and ground state.", "r²SCAN puts Cu's and Ag's filled d levels too high, so such a compound's gap is typically 0.6 to 1.1 eV too narrow, and can close."], "values": {"energy_to_exchange_two_nearby_atoms_eV": 0.23}, "structure": {"cell": {"a": 5.645, "c": 10.004}, "sites": [["Ag", "2a", 0, 0, 0], ["Ag", "2c", 0, 0.5, 0.25], ["Cu", "2b", 0, 0, 0.5], ["P", "2d", 0, 0.5, 0.75], ["S", "8g", 0.1927, 0.27, 0.6307]], "relaxed_in": "r²SCAN", "starting_structure": "a calculated one from the Alexandria database"}, "ground_state": {"method": "r²SCAN", "program": "dft", "energy_above_hull_meV_per_atom": 7, "magnetic_order": "none"}, "notes_on_the_results": {"notes": ["The cheapest pair is Ag1–Cu (3.99 Å), whose exchange takes 0.23 eV.", "The mean distance to the atoms that were nearest to each site goes from 2.53 to 2.32 Å with Cu on Ag1's site (4 S) and from 2.28 to 2.49 Å with Ag on Cu's site (4 S).", "The crystal's gap in r²SCAN is 1.51 eV, and the swap leaves no level deep in it, and no free electrons or holes.", "A learned potential (PET-OMat) gave DFT its first guesses, and found no other low minimum by pushing the atoms around this pair, leaving aside any in which it goes back. Also relaxed: Ag2–Cu (3.77 Å), 0.38 eV higher."]}, "run_times": {"this_property": ["The learned potential PET-OMat, relaxations of a supercell with an antisite pair (64 atoms, 2 defect positions): 55 s on 16 vCPUs (AMD EPYC).", "r²SCAN relaxation in a fixed cell, 3 runs (64 atoms, 9 k-points): from 50 s (4 steps) to 95 s (8 steps) on 16 vCPUs (Intel Xeon), summing to 4.0 min.", "r²SCAN single point, 5 runs (64 atoms): from 26 s (16 k-points) to 86 s (9 k-points, spin-polarised) on 16 vCPUs, summing to 5.5 min.", "r²SCAN single point, 2 runs (8 atoms): 16 s (72 k-points) and 20 s (128 k-points) on 4 vCPUs (Intel Xeon).", "Together these used 2.8 vCPU-hours.", "Its runs, timed or not, include those on the perfect crystal."]}}